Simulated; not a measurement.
{"series": "Crystals of M(C20H30Si)H2 (C20H30Si is Cc1c(C)c(C)[c-]([Si](C)(C)[c-]2c(C)c(C)c(C)c2C)c1C)", "what_changes": "the metal M, or the crystal's form", "about": "These values are gathered from the members' own records, and the series may have further members that aren't given here. A pair of members is compared in the methods that have both. The methods disagree on it if two put it in opposite orders, each by more than any stated margin, and it's otherwise too close to tell if one is within that margin. Signs are counted likewise. A percentage is null where the mean size is within the margin. Agreement between methods doesn't show that they're right.", "quantities": [{"quantity": "the static energy of sublimation, in kJ/mol", "methods_and_checks": ["Plane-wave PAW DFT in VASP 6.6.1, at 520 eV, without spin–orbit coupling. rev-vdW-DF2 relaxed the crystal, with its cell and in its starting symmetry unless a mode at Γ proved clearly unstable, and the free molecule. r²SCAN-D4, r²SCAN+rVV10 and, in all but the dearest crystals, PBE0-D4 are single points on those structures. The compound is taken to stay this crystal and to evaporate whole: melting, other crystal forms, the loss of a ligand and decomposition weren't calculated, so a value doesn't show that it can be sublimed. In a check against measurements, rev-vdW-DF2 met our marks for enthalpies and temperatures, but missed our mark for changes between like compounds. They're mostly halides, carbonyls, cyclopentadienyls and β-diketonates, with no amide or alkoxide. Some vibrations, single points and gases' shapes were redone after its first scores. On 69 measured crystals the enthalpy's mean error was 13% in rev-vdW-DF2, 13% in r²SCAN-D4, 19% in r²SCAN+rVV10 and 11% in PBE0-D4, with biases of +8%, +3%, +17% and +3%. Part of that is the measurements', as two of one compound differ by 13% on average, in the 39 that have several. In rev-vdW-DF2 the change between 92 like pairs was off by 14 kJ/mol (81% of its mean size), with the right sign in 40 of the 53 changes of 10 kJ/mol or more. On 29, the kelvins at which a measured pressure is reached were off by 8%, 12%, 8% and 12%, in that order of methods, and the pressures by a mean 1.0, 1.6, 1.0 and 1.7 powers of ten. For the 16 metal-organics, hypothetical packings included, log10 of the calculated pressure over the measured one averaged +1.2, +1.9, +0.1 and +2.4, and 9 M(acac)3's entropies of sublimation were 12 to 20% too high, which r²SCAN+rVV10's high enthalpies offset. Hypothetical packings were off by 24% in 25 enthalpies and 15% in 6 temperatures, in rev-vdW-DF2. The worst temperature, ZrBr4's, was off by -44%."], "members": [{"member": "Mo(C20H30Si)H2 in P-1, hypothetical, packed as its analogue in COD 4113428", "rev-vdW-DF2": 134.1, "r²SCAN-D4": 116.8, "r²SCAN+rVV10": 135.4, "PBE0-D4": 115.1}, {"member": "W(C20H30Si)H2 in P-1, COD 4113428", "rev-vdW-DF2": 134.0, "r²SCAN-D4": 117.4, "r²SCAN+rVV10": 135.8, "PBE0-D4": 116.4}], "agreement": {"margin": 2.0, "all methods": {"on_each_member's_sign": {"agree": 2, "disagree": 0}, "on_each_pair's_order": {"agree": 0, "disagree": 0, "too_close_to_tell": 1}}, "r²SCAN-D4 against rev-vdW-DF2": {"on_each_member's_sign": {"agree": 2, "disagree": 0}, "on_each_pair's_order": {"agree": 0, "disagree": 0, "too_close_to_tell": 1}, "mean_difference": -16.9, "mean_absolute_difference_as_percent_of_the_mean_size": 12.6, "mean_absolute_difference_in_changes_between_members_as_percent_of_their_mean_size": null}, "r²SCAN+rVV10 against rev-vdW-DF2": {"on_each_member's_sign": {"agree": 2, "disagree": 0}, "on_each_pair's_order": {"agree": 0, "disagree": 0, "too_close_to_tell": 1}, "mean_difference": 1.55, "mean_absolute_difference_as_percent_of_the_mean_size": 1.2, "mean_absolute_difference_in_changes_between_members_as_percent_of_their_mean_size": null}, "PBE0-D4 against rev-vdW-DF2": {"on_each_member's_sign": {"agree": 2, "disagree": 0}, "on_each_pair's_order": {"agree": 0, "disagree": 0, "too_close_to_tell": 1}, "mean_difference": -18.3, "mean_absolute_difference_as_percent_of_the_mean_size": 13.7, "mean_absolute_difference_in_changes_between_members_as_percent_of_their_mean_size": null}}}]}